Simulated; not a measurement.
{"formula": "Sr6PuO8", "space_group": "Fm-3m", "property": "band gap", "method": {"name": "HSE06, without phonons or spin–orbit coupling", "program": "dft", "known_error": "We have no test on such magnets, and in our tests on four magnetic dioxides of actinides HSE06 missed the measured gap by 0.3 eV on average."}, "notes": ["Whether the gap is direct is judged in the zone of the magnetic cell, which is twice as large as the crystal's primitive cell and folds its bands.", "Spin–orbit coupling, which is left out, splits a partly filled f shell, and may change this gap markedly.", "The remaining notes are on the crystal's structure and ground state.", "A partly filled 5f shell has several states in r²SCAN, and a calculation can end in one that is up to 0.1 eV per atom above the lowest, with another gap and another ranking of the magnetic orders.", "r²SCAN puts the filled 5f levels of plutonium too high and the empty ones too low, so the real gap may be much wider than r²SCAN's, as it was by 1.5 to 2 eV in our tests of three dioxides.", "r²SCAN can choose the wrong magnetic order, or give one to a crystal that really has none."], "caution": "The crystal's structure or ground state is in some doubt; see the notes after the results.", "values": {"band_gap_eV": 3.63, "gap_type": "indirect", "least_direct_gap_eV": 3.68, "band_gap_with_spin_orbit_eV": null}, "structure": {"cell": {"a": 10.253}, "sites": [["Sr", "24d", 0, 0.25, 0.25], ["Pu", "4a", 0, 0, 0], ["O", "8c", 0.25, 0.25, 0.25], ["O", "24e", 0.2181, 0, 0]], "relaxed_in": "r²SCAN", "starting_structure": "a calculated one from the Alexandria database"}, "ground_state": {"method": "r²SCAN", "program": "dft", "energy_above_hull_meV_per_atom": 39, "band_gap_eV": 1.11, "band_gap_with_spin_orbit_eV": 0.98, "magnetic_order": "antiferromagnetic", "kind_of_order_is_decided_in_this_method": false}, "notes_on_the_results": {"notes": ["HSE06 with spin–orbit coupling isn't set up here for magnets. The change that the coupling makes in r²SCAN would leave a gap of 3.50 eV, but what it does to this partly filled shell there needn't hold in HSE06.", "The remaining notes are on the crystal's structure and ground state.", "The ground state's moments on plutonium are the spins alone, without the orbital moments that spin–orbit coupling brings. The real moments on plutonium, and their order, may be quite different, or they may vanish.", "The magnetic order is undecided, since the lowest states are too close to rank with confidence. The spins lie 7.3 Å or more apart and hardly couple, so they would be paramagnetic at all but the lowest temperatures.", "The gap depends on the order: in r²SCAN and on the same k-points, another state, with a net moment of 4.0 μB per formula unit, has a gap that is 0.11 eV narrower."]}, "run_times": {"this_property": ["HSE06 single point with band energies (30 atoms, 16 k-points, bands at 2 k-points, spin-polarised): 3.3 min on 16 vCPUs (Intel Xeon).", "HSE06 single point with band energies (30 atoms, 16 k-points, bands at 2 k-points, spin-polarised): 2.4 min on 32 vCPUs (Intel Xeon).", "PBEsol+U single point, 2 runs (30 atoms, 4 k-points, spin-polarised): 8 to 11 s each on 4 vCPUs (Intel Xeon).", "PBEsol+U search for the lowest filling of the orbitals (30 atoms, 4 k-points, spin-polarised, light settings): 31 s on 4 vCPUs (Intel Xeon).", "Together these used 2.2 vCPU-hours."]}}